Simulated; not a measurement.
{"property": "XPS core-level shifts at a defect", "host": "wurtzite GaN", "formula": "GaN", "space_group": "P6_3mc", "defect": "Ca on a site of Ga next to a vacancy of N", "symbol": "Ca_Ga–v_N(+2)", "charge": 2, "series": ["Core-level shifts of Ca in wurtzite GaN", "Core-level shifts of the host's atoms around a guest on a site of Ga next to a vacancy of N in wurtzite GaN"], "method": "Every value is calculated by DFT, and not measured, in the plane-wave PAW program VASP 6.6.1. The cell has 156 sites, on a lattice from r²SCAN in our DFT code, with one mean-value k-point, a cutoff of 410 eV, a finer grid for the density than usual and the PAW files Ca_sv, Ga_d_GW and N. The start is the lowest state of this charge in an earlier search of many sites, shapes and spins, in r²SCAN and HSE06. Its relaxation is in the meta-GGA r²SCAN, as a closed shell. That state's bonds, charges and core levels are used to choose at most three atoms, within 5.5 Å of the defect. On that structure, r²SCAN, the screened hybrid HSE06 and the GGA PBEsol give each one's binding energy as the difference of two total energies (ΔSCF), without and with a whole core hole. Its electron leaves the cell, the valence electrons relax, and the atoms and the other core electrons are held. The hole has no spin, and there is no spin–orbit coupling. Such an energy holds a constant of the PAW file, so only its shift is given, from a reference in the same supercell. Our own code aligns each cell with the perfect one by its far atoms' core levels, and takes out the potential of a charged defect's images, as Kumagai and Oba's point charges (Phys. Rev. B 89, 195205) in the crystal's calculated static permittivity. Bader charges are from critic2, with the smooth valence density summed in the whole density's basins, so they can differ from all-electron ones. The warm-ups start from neutral atoms' density, which in a charged cell draws a harmless warning from VASP's mixer (BRMIX).", "definitions": "A positive shift is to a higher binding energy. It's that between two peaks of one sample, with one Fermi level, in the limit of few defects. A defect that moves the Fermi level also moves all the peaks together, which isn't counted. A charged defect's own potential is counted, with no screening by free carriers or by a nearby defect of the other sign. The initial-state part is from the Kohn–Sham core level in the ground state, and the screening part is the rest, which is negative where the electrons screen the hole better than at the reference. The final state is the one that an SCF with a closed shell reached, and there are no satellites, widths or intensities. Few atoms lie beside a dilute defect, so a shift doesn't show that its peak could be seen. A small v is a vacancy.", "lab_check": "This method missed its lab check, whose mark was a mean miss of 25%. On 36 shifts of a host's atom with one or two known bonds changed, r²SCAN's mean miss was 0.63 eV, or 56% of the measured shifts' mean size (59% in HSE06 and 52% in PBEsol). Of the 34 that were measured at 0.3 eV or more, it gave 33 the right sign and 1 almost no shift, but it gave the smaller shift of Si–H in silicon the wrong sign. All are lines of O, C, Si, Ge or As, so no metal's line was checked, and none was measured at a lone defect in a bulk crystal. They are of the same bond at a surface, at an interface or in a film, where its strain, screening and charge differ. Our shift was too large in 13 of the 14 where our defect was charged (mostly O–H), and too small in 15 of the 22 where it was neutral. On 6 shifts between two forms of a guest, mostly in heavily doped or implanted samples, r²SCAN's mean miss was 2.55 eV (89%), with every sign right. Most of that miss is from two shifts in SiO₂ between forms of opposite charge, which it made about 2.5 times too large.", "known_error": "In our tests in r²SCAN, a cell about twice as large moved 35 shifts at 16 charged defects by a mean 0.02 eV (1.5% of their mean size) and at most 0.08, and 12 shifts at 6 neutral ones by a mean 0.04 eV (6%) and at most 0.15, at a deep defect in silicon. A cutoff of 600 eV with harder PAW files for the light elements moved 20 shifts by a mean 0.01 eV (0.7%). Like atoms' core levels in the perfect cells differ by up to 0.04 eV, and mostly by under 0.01, so a shift of under 0.1 eV means little. Searching 61 defects again, with three times the random moves, found a lower state at 7 of their 183 stable charges (4%).", "notes": ["Any electrons in the empty site are counted in its neighbours' Bader charges, and can be shared out unevenly among like atoms, so only their sum is reliable."], "lines": [{"line": "Ca 2p", "atom": "Ca1", "which": "the defect's own Ca", "neighbours_in_r²SCAN": "3 N at 2.22 to 2.26 Å", "Bader_charge_in_r²SCAN_e": 1.43, "against": "the line of Ca_Ga(-1) in the same crystal", "shift_eV": {"r²SCAN": 2.48, "HSE06": 2.58, "PBEsol": 2.35}, "agreement_between_methods": "The three methods agree on the sign. They span 0.23 eV, or 9% of their mean size.", "parts_in_r²SCAN_eV": {"initial_state": 2.7, "screening": -0.22}, "alignment_and_images_included_in_r²SCAN_eV": 0.93, "reference_sites_in_r²SCAN": [{"neighbours": "4 N at 2.22 to 2.24 Å", "Bader_charge_e": 1.43}]}, {"line": "N 1s", "atom": "N2", "which": "the N whose bonds the defect changes most, or one of several such, which is on or near a site of its own, 2.2 Å from the nearest part of the defect", "neighbours_in_r²SCAN": "3 Ga at 1.90 Å and 1 Ca at 2.22 Å", "Bader_charge_in_r²SCAN_e": -1.65, "against": "the line of N in the perfect crystal", "shift_eV": {"r²SCAN": -0.24, "HSE06": -0.25, "PBEsol": -0.21}, "agreement_between_methods": "The three methods agree on the sign. They span 0.04 eV, or 17% of their mean size.", "parts_in_r²SCAN_eV": {"initial_state": -0.29, "screening": 0.05}, "alignment_and_images_included_in_r²SCAN_eV": 0.59, "reference_sites_in_r²SCAN": [{"neighbours": "4 Ga at 1.95 Å", "Bader_charge_e": -1.61}]}, {"line": "Ga 2p", "atom": "Ga6", "which": "the Ga whose bonds the defect changes most, or one of several such, which is on or near a site of its own, 2.4 Å from the nearest part of the defect", "neighbours_in_r²SCAN": "3 N at 1.86 to 1.87 Å", "Bader_charge_in_r²SCAN_e": 1.43, "against": "the line of Ga in the perfect crystal", "shift_eV": {"r²SCAN": 1.66, "HSE06": 1.81, "PBEsol": 1.59}, "agreement_between_methods": "The three methods agree on the sign. They span 0.22 eV, or 13% of their mean size.", "parts_in_r²SCAN_eV": {"initial_state": 1.87, "screening": -0.21}, "alignment_and_images_included_in_r²SCAN_eV": 0.59, "reference_sites_in_r²SCAN": [{"neighbours": "4 N at 1.95 Å", "Bader_charge_e": 1.61}]}], "structure_in_r²SCAN": {"shape": "One Ca lies 0.39 Å from a 4-fold site of Ga, with 3 N at 2.22 to 2.26 Å. A 4-fold site of N is empty, 1.57 Å from the Ca.", "largest_force_eV_per_Å": 0.02, "triplet_above_the_closed_shell_at_this_structure_and_k_point_eV": 1.54, "nearest_and_most_shifted_atoms": {"columns": "atom, x, y and z (Å from the defect's middle), Bader charge (e), and initial-state shift (eV; Ca 2p, Ga 2p and N 1s) from its own site in the perfect crystal, or for one of the defect's own atoms from its reference", "rows": ["Ca1 -0.651 0.376 0.217 +1.43 +2.70", "N2 -2.654 -0.456 -0.270 -1.65 -0.29", "N3 -0.928 2.527 -0.266 -1.65 -0.27", "N4 -0.920 0.530 2.459 -1.65 -0.21", "Ga5 0.662 -2.643 0.563 +1.44 +1.88", "Ga6 2.622 0.744 0.569 +1.43 +1.87", "Ga7 0.664 -0.381 -2.743 +1.48 +1.73", "N8 -0.964 0.559 -2.762 -1.61 +1.15", "Ga9 -0.946 2.458 -2.168 +1.62 +0.47", "N10 2.226 2.387 -0.227 -1.59 +1.21", "Ga11 -2.601 -0.407 -2.171 +1.61 +0.46", "N12 -0.961 -3.120 -0.230 -1.59 +1.21", "N13 0.655 -2.219 2.388 -1.59 +1.18", "N14 2.253 0.543 2.394 -1.59 +1.18", "N15 2.270 -3.142 -0.231 -1.58 +1.18", "Ga16 0.633 -0.364 3.064 +1.61 +0.68"]}, "references": {"Ca_Ga(-1)": "One Ca lies on a 4-fold site of Ga, with 4 N at 2.22 to 2.24 Å."}, "primitive_cell_Å": ["3.1839 0.0000 0.0000", "-1.5920 2.7574 0.0000", "0.0000 0.0000 5.1846"], "supercell_matrix": [[3, -1, 1], [-2, -3, 2], [1, -2, -2]], "nearest_image_Å": 12.6}, "run_times": ["r²SCAN relaxation in VASP, with core levels and a triplet's single point, 2 runs (155 to 156 atoms): 974 to 1,122 s each on 16 vCPUs (AMD EPYC).", "r²SCAN relaxation of the perfect cell in VASP, with core levels (156 atoms): 701 s on 16 vCPUs (AMD EPYC).", "r²SCAN single point in VASP, and its Bader charges in critic2, 3 runs (155 to 156 atoms): 464 to 645 s each on 16 vCPUs (AMD EPYC).", "r²SCAN single points without a core hole and with each, in VASP, from a semilocal warm-up, 4 runs (155 to 156 atoms): 970 to 1,898 s each on 16 vCPUs (AMD EPYC, Intel Xeon).", "HSE06 single point without a core hole, in VASP, from a semilocal warm-up, 3 runs (155 to 156 atoms): 2,534 to 3,084 s each on 16 vCPUs (AMD EPYC).", "HSE06 single point with a core hole, in VASP, from a semilocal warm-up, 6 runs (155 to 156 atoms): 1,786 to 3,455 s each on 16 vCPUs (AMD EPYC, Intel Xeon).", "PBEsol single points without a core hole and with each, in VASP, from a semilocal warm-up, 4 runs (155 to 156 atoms): 424 to 2,082 s each on 16 vCPUs (AMD EPYC).", "PBEsol single point without a core hole, in VASP, from a semilocal warm-up (156 atoms): 181 s on 16 vCPUs (Intel Xeon)."]}